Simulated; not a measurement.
{"formula": "Ti6FeCo", "space_group": "Amm2", "property": "electric field gradients and quadrupole couplings", "method": {"name": "r²SCAN", "program": "dft", "known_error": "In our tests on 74 crystals, none a known magnet or with a U, 83 quadrupole couplings lay typically 10% from the measured ones, but small ones can be far off, and in four salts with nearly degenerate d orbitals Fe's Mössbauer splittings were mostly 1.6 to 3 times too large."}, "notes": ["The gradients are for atoms at rest. Vzz is the tensor's principal value of largest size. A coupling is the size of eQVzz/h, for the isotope's tabulated quadrupole moment Q (Stone, IAEA, INDC(NDS)-0833, 2021). A site's number counts its element's sites in the structure's order.", "The gradients are those of the magnetic state, whose order, uneven filling of the orbitals or slight distortion can give a site a gradient or an asymmetry that the structure's symmetry forbids. Where it makes a site's atoms differ, the largest is given. An NQR line leaves out the hyperfine field of that order, which would split it.", "The remaining notes are on the crystal's structure and ground state.", "r²SCAN puts the magnetic metals Cr, Fe and Co too low in energy beside many of their compounds, so one that has been made can seem unstable, most of all where that element is among its competing phases.", "r²SCAN can give a metal moments that are too large, or that the real one lacks, and can choose the wrong order."], "caution": "Some of these results are doubtful; see the notes after them.", "values": {"sites": {"Ti1": {"Vzz_1e21_V_per_m2": 2.53, "asymmetry": 0.78, "isotope": "49Ti", "quadrupole_coupling_size_MHz": 15.1, "highest_NQR_line_MHz": 3.03}, "Ti2": {"Vzz_1e21_V_per_m2": 2.56, "asymmetry": 0.49, "isotope": "49Ti", "quadrupole_coupling_size_MHz": 15.3, "highest_NQR_line_MHz": 3.19}, "Ti3": {"Vzz_1e21_V_per_m2": -1.67, "asymmetry": 0.14, "isotope": "49Ti", "quadrupole_coupling_size_MHz": 9.97, "highest_NQR_line_MHz": 2.13}, "Ti4": {"Vzz_1e21_V_per_m2": -1.77, "asymmetry": 0.3, "isotope": "49Ti", "quadrupole_coupling_size_MHz": 10.6, "highest_NQR_line_MHz": 2.25}, "Fe": {"Vzz_1e21_V_per_m2": 4.14, "asymmetry": 0.1}, "Co": {"Vzz_1e21_V_per_m2": 6.98, "asymmetry": 0.28, "Vzz_axis": "along b", "isotope": "59Co", "quadrupole_coupling_size_MHz": 70.9, "highest_NQR_line_MHz": 15.1}}}, "structure": {"cell": {"a": 8.228, "b": 2.974, "c": 10.159}, "sites": [["Ti", "2a", 0, 0, 0], ["Ti", "2b", 0.5, 0, 0.1336], ["Ti", "4c", 0.1927, 0, 0.6992], ["Ti", "4c", 0.3069, 0, 0.4336], ["Fe", "2a", 0, 0, 0.3042], ["Co", "2b", 0.5, 0, 0.8318]], "relaxed_in": "r²SCAN", "starting_structure": "a calculated one from the Open Quantum Materials Database"}, "ground_state": {"method": "r²SCAN", "program": "dft", "energy_above_hull_meV_per_atom": 90, "magnetic_order": "antiferromagnetic"}, "notes_on_the_results": {"notes": ["By Löwdin's projections, Co's d orbitals hold 7.90 electrons, and dxy + dx²−y² − (dxz + dyz)/2 − dz² is +0.02, with z along the axis of Vzz. These counts move charge from anions to cations, so they compare only between sites with like neighbours, and to about 0.03 electron. A positive imbalance makes Vzz more positive, but uneven p orbitals, which aren't counted, often outweigh it.", "At Ti1, Ti2, Ti3, Ti4 and Fe, a coarser mesh of k-points may change the gradient by up to a quarter, or by 0.04 × 10²¹ V/m² where it is small."]}, "run_times": {"this_property": ["r²SCAN single point with electric field gradients, 2 runs (16 atoms, spin-polarised): 3.3 min (360 k-points) and 6.0 min (780 k-points) on 16 vCPUs.", "r²SCAN single point (16 atoms, 360 k-points, spin-polarised): 3.5 min on 16 vCPUs (AMD EPYC).", "Together these used 3.4 vCPU-hours."]}}